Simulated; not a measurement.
{"material": "Zn0.67Mg0.33O with Be on 8.33% of the cation sites, stress-free", "series": ["Zn0.67Mg0.33O with n Be on cation sites, in a cell of 48 formula units, stress-free: the number n changes", "Zn0.67Mg0.33O with 4 X on cation sites, in a cell of 48 formula units, stress-free: the element X changes"], "method": "Plane-wave PAW DFT in our DFT code, with static nuclei, in a neutral periodic cell of 48 formula units, Zn28Mg16Be4O48. Structures were searched with the learned potential PET-MAD, which also proposed the steps, and relaxed on r²SCAN+rVV10's forces at the k-point (¼, ¼, ¼). Values in r²SCAN, PBEsol and LDA are each relaxed again in that functional, on its own lattice, and HSE06's are single points on the r²SCAN+rVV10 structures. Energies, gaps and charges are taken on four k-points that include Γ, after a search for lower electronic states, which also tries spin in the main method, and in the others if the gap is narrow. A gap is between the last filled and the first empty level there, a defect's included. The smooth cutoff is centred at 570 eV, or 510 eV in HSE06. The cell's size and c/a are free, and it keeps its hexagonal shape. The cations are in one fixed quasi-random arrangement. Coordinations are Hoppe's effective ones, with their weighted bond lengths. The dopants' and vacancies' sites aren't searched again in the reversed state, so it can differ in energy. Uniform reversal is a climbing elastic band on which the columns of atoms along c are held in step. The atoms are otherwise free. A barrier is its top over the starting state. That top wasn't tested for a second unstable direction, so a lower way may lie beside it. The polarisation is half the charge that a reversal moves along c, by Berry phases. Those phases, and the images' and the reversed state's energies, are at (¼, ¼, ¼). The steepest slope is the field along c at which the band's own path would run downhill throughout. Nothing is relaxed in a field, so it only estimates the intrinsic coercive field. Real films switch by nuclei and moving walls, at lower fields. The free path holds no atoms, and its barrier depends on the cell's size. It was searched with PET-MAD, on which its way between the saddles rests. The other methods have only the saddle that is highest in the main one.", "known_errors": ["The checks against measurements give mean differences, for r²SCAN+rVV10 unless another method is named. Our marks were set beforehand. A value's is in brackets, and changes between compositions or stresses have to be within 50% of their size, with 80% going the right way.", "The polarisation, against the remanent one of AlScN, AlBN, AlYN, AlGdN, GaScN and ZnMgO films: 7% off on 15 values (mark 10%); the changes are 37% off; 6 of 6 go the right way. This met our marks.", "The steepest slope of a uniform reversal's energy against its polarisation, in stress-free cells, against alloy films' coercive fields: 4.0 times as large on 9 values (mark 50%). This missed our marks. In clamped AlScN it's 6 times. Films switch by nuclei and moving walls.", "That slope's relative changes, against those of coercive fields: the changes are 39% off; 12 of 14 go the right way. This met our marks.", "Barriers have no measured values. Other dopants weren't checked, nor the effects of vacancies.", "VASP's r²SCAN+rVV10 differs by 1% on 6 barriers (of 228 meV per formula unit on average).", "In undoped crystals, on 24 barriers (of 409 meV per formula unit on average), the differences from the RPA are 3% for r²SCAN+rVV10, 4% for r²SCAN, 8% for PBEsol, 4% for LDA and 2% for HSE06.", "The free path is searched twice, the second time harder, and the lower sound one is kept. ", "Our DFT code warns that the Berry phases' mesh is coarse, but 2×2×4 k-points changed 7 polarisations by 0.2% at most.", "Another quasi-random arrangement of the dopants changed 12 uniform barriers by 4% on average, and 19 meV per formula unit at most."], "starting_state": {"r²SCAN+rVV10": {"a_A": 3.195, "c_A": 5.081, "c_over_a": 1.59, "mean_u": 0.3834, "least_and_most_buckling_of_a_column_A": [0.53, 0.74], "volume_per_cation_site_A3": 22.46, "by_element": {"Zn": {"coordination": 4.0, "bond_A": 1.967, "bader_charge_e": 1.27}, "Mg": {"coordination": 4.0, "bond_A": 1.959, "bader_charge_e": 1.73}, "Be": {"coordination": 3.9, "bond_A": 1.706, "bader_charge_e": 1.77}, "O": {"coordination": 3.8, "bond_A": 1.926, "bader_charge_e": -1.47}}}, "gap_eV": {"r²SCAN+rVV10": 2.22, "HSE06": 3.53}}, "uniform_reversal": {"by the layered hexagonal structure": {"motion": "Each buckled layer flattens, and buckles the other way.", "barrier_meV_per_formula_unit": {"r²SCAN+rVV10": 73.6, "r²SCAN": 82.1, "PBEsol": 82.0, "LDA": 80.1, "HSE06": 92.4}, "polarisation_uC_per_cm2": {"r²SCAN+rVV10": 84.4, "r²SCAN": 84.1, "PBEsol": 84.5, "LDA": 86.8}, "steepest_slope_as_a_field_there_and_back_MV_per_cm": {"r²SCAN+rVV10": [13.8, 14.3], "r²SCAN": [14.8, 15.3], "PBEsol": [14.3, 15.0], "LDA": [14.6, 15.0]}, "reversed_state's_energy_meV_per_formula_unit": {"r²SCAN+rVV10": -1.2, "r²SCAN": -1.1, "PBEsol": -1.2, "LDA": -1.3}, "r²SCAN+rVV10": {"anions'_mean_travel_against_the_cations_A": 1.183, "effective_charge_of_an_anion_over_that_travel_e": -2.0, "images": {"charge_switched_uC_per_cm2": [0.0, 6.2, 14.1, 24.6, 38.7, 58.4, 84.5, 109.1, 128.9, 143.9, 154.5, 162.3, 168.7], "energy_meV_per_formula_unit": [0.0, 6.0, 20.8, 39.7, 57.4, 69.4, 73.7, 70.6, 58.9, 39.9, 20.3, 5.0, -1.2], "largest_force_left_eV_per_A": 0.03}}, "top": {"r²SCAN+rVV10": {"a_A": 3.369, "c_A": 4.389, "c_over_a": 1.303, "mean_u": 0.5, "least_and_most_buckling_of_a_column_A": [-0.01, 0.01], "volume_per_cation_site_A3": 21.57, "by_element": {"Zn": {"coordination": 4.4, "bond_A": 2.016, "bader_charge_e": 1.3}, "Mg": {"coordination": 4.7, "bond_A": 2.02, "bader_charge_e": 1.74}, "Be": {"coordination": 3.0, "bond_A": 1.656, "bader_charge_e": 1.77}, "O": {"coordination": 4.0, "bond_A": 1.958, "bader_charge_e": -1.49}}}, "gap_eV": {"r²SCAN+rVV10": 2.18, "HSE06": 3.42}}}}, "lowest_free_path_found": {"search": "PET-MAD relaxed 10 paths, towards 1 reversed state. The one that was kept, by its r²SCAN+rVV10 top, began as the route by the layered hexagonal structure, taken by single columns. It has 21 high summits in PET-MAD, of which r²SCAN+rVV10 refined 1.", "barrier_meV_per_formula_unit": {"r²SCAN+rVV10": 51.7, "r²SCAN": 48.2, "PBEsol": 46.8, "LDA": 52.4, "HSE06": 44.1}, "r²SCAN+rVV10": {"barrier_eV_per_cell": 2.48, "barrier_over_the_lowest_uniform_one": 0.7, "columns_at_the_top": {"under a fifth of the way": 10, "on their way": 1, "over four fifths of the way": 13}}, "top": {"r²SCAN+rVV10": {"a_A": 3.22, "c_A": 5.08, "c_over_a": 1.578, "mean_u": 0.5177, "least_and_most_buckling_of_a_column_A": [-0.73, 0.71], "volume_per_cation_site_A3": 22.81, "by_element": {"Zn": {"coordination": 3.9, "bond_A": 1.964, "bader_charge_e": 1.28}, "Mg": {"coordination": 4.0, "bond_A": 1.957, "bader_charge_e": 1.74}, "Be": {"coordination": 3.9, "bond_A": 1.7, "bader_charge_e": 1.77}, "O": {"coordination": 3.7, "bond_A": 1.922, "bader_charge_e": -1.47}}}, "gap_eV": {"r²SCAN+rVV10": 2.2, "HSE06": 3.52}}}, "changes": {"from": "ZnO with Mg on 33.3% of the cation sites, stress-free", "the barrier to uniform reversal by the layered hexagonal structure, in meV per formula unit": {"r²SCAN+rVV10": 22.4, "r²SCAN": 22.3, "PBEsol": 22.7, "LDA": 23.7, "HSE06": 22.4, "methods_agree_on_the_sign": "yes"}, "the barrier on the lowest free path found, in meV per formula unit": {"r²SCAN+rVV10": 0.6, "r²SCAN": -11.6, "PBEsol": -12.5, "LDA": -3.9, "HSE06": -25.9, "methods_agree_on_the_sign": "too close to tell", "note": "The two paths differ in kind, as only one has its rows in step at its top."}, "the polarisation that reverses by the layered hexagonal structure, in μC/cm²": {"r²SCAN+rVV10": 1.9, "r²SCAN": 1.9, "PBEsol": 1.9, "LDA": 1.9, "methods_agree_on_the_sign": "yes"}}, "r²SCAN+rVV10_structure_at_the_top_by_the_layered_hexagonal_structure": {"cell_A": [[10.108, 0.0, 0.0], [0.0, 11.671, 0.0], [0.0, 0.0, 8.778]], "fractional_positions": {"Zn": "0.9975 0.0038 0.9698; 0.1675 0.2548 0.9720; 0.9985 0.1685 0.2189; 0.0004 0.0026 0.4716; 0.1661 0.2553 0.4700; 0.9990 0.1828 0.7225; 0.1616 0.9104 0.2196; 0.9998 0.5008 0.4720; 0.9990 0.6567 0.7229; 0.1643 0.9187 0.7215; 0.3318 0.1677 0.2195; 0.5005 0.4196 0.2250; 0.5006 0.2526 0.4748; 0.3364 0.4954 0.9706; 0.5054 0.7397 0.9702; 0.5013 0.9130 0.2187; 0.4989 0.7465 0.4709; 0.5013 0.9110 0.7229; 0.8277 0.2646 0.9710; 0.6700 0.1662 0.2181; 0.6675 0.9987 0.4716; 0.8332 0.2540 0.4685; 0.6719 0.1733 0.7239; 0.8384 0.9066 0.2179; 0.6719 0.4975 0.4691; 0.8362 0.7476 0.4733; 0.6721 0.6537 0.7199; 0.8356 0.9161 0.7228", "Mg": "0.1612 0.4239 0.2190; 0.9929 0.4987 0.9674; 0.1601 0.7485 0.9663; 0.1605 0.7488 0.4741; 0.3338 0.9996 0.9695; 0.5045 0.2574 0.9694; 0.3331 0.0004 0.4721; 0.3308 0.1745 0.7230; 0.5117 0.4207 0.7223; 0.3274 0.6657 0.2193; 0.3283 0.4968 0.4742; 0.3280 0.6600 0.7234; 0.6692 0.9991 0.9698; 0.8334 0.4261 0.2215; 0.8346 0.7410 0.9666; 0.6721 0.6630 0.2218", "Be": "0.1589 0.4145 0.7230; 0.9991 0.6639 0.2144; 0.8404 0.4169 0.7175; 0.6699 0.5002 0.9769", "O": "0.9985 0.0024 0.2200; 0.1654 0.2515 0.2213; 0.9993 0.1696 0.4790; 0.1616 0.4194 0.4547; 0.9994 0.0082 0.7215; 0.1681 0.2763 0.7208; 0.9959 0.1739 0.9624; 0.1644 0.4205 0.9869; 0.9978 0.5255 0.2108; 0.1417 0.7350 0.2205; 0.9981 0.6635 0.4896; 0.1662 0.9155 0.4647; 0.9986 0.4707 0.7299; 0.1680 0.7521 0.7200; 0.0006 0.6620 0.9493; 0.1655 0.9160 0.9763; 0.3335 0.9990 0.2209; 0.4996 0.2527 0.2122; 0.3333 0.1687 0.4796; 0.4991 0.4196 0.4898; 0.3326 0.0026 0.7209; 0.5019 0.2536 0.7319; 0.3344 0.1691 0.9630; 0.5241 0.4334 0.9558; 0.3352 0.4990 0.2273; 0.5003 0.7462 0.2174; 0.3291 0.6656 0.4707; 0.5001 0.9147 0.4755; 0.3031 0.4882 0.7175; 0.5028 0.7370 0.7238; 0.3292 0.6645 0.9717; 0.5013 0.9110 0.9660; 0.6693 0.9967 0.2150; 0.8351 0.2552 0.2175; 0.6671 0.1672 0.4706; 0.8397 0.4173 0.4541; 0.6691 0.0032 0.7263; 0.8317 0.2779 0.7225; 0.6691 0.1675 0.9712; 0.8109 0.4331 0.9858; 0.6623 0.4987 0.2321; 0.8570 0.7338 0.2116; 0.6688 0.6679 0.4621; 0.8345 0.9142 0.4668; 0.7012 0.4879 0.7122; 0.8287 0.7494 0.7285; 0.6703 0.6415 0.9791; 0.8341 0.9104 0.9740"}}, "run_times": ["one route's r²SCAN+rVV10 relaxations and elastic bands in our DFT code, with starts and steps from PET-MAD (96 atoms): 793 s on 8 vCPUs (Intel Xeon).", "a search for paths with PET-MAD, and its r²SCAN+rVV10 saddles in our DFT code, 2 runs (96 atoms): 2,505 to 4,733 s each on 16 vCPUs (AMD EPYC).", "r²SCAN+rVV10 single points in our DFT code, with a search for lower electronic states and Bader charges (96 atoms): 952 s on 8 vCPUs (Intel Xeon).", "the phases, bands and saddle relaxed again in r²SCAN, in our DFT code, with steps from PET-MAD (96 atoms): 262 s on 8 vCPUs (AMD EPYC).", "r²SCAN single points in our DFT code, with a search for lower electronic states (96 atoms): 109 s on 8 vCPUs (AMD EPYC).", "the phases, bands and saddle relaxed again in PBEsol, in our DFT code, with steps from PET-MAD (96 atoms): 441 s on 8 vCPUs (Intel Xeon).", "PBEsol single points in our DFT code, with a search for lower electronic states (96 atoms): 164 s on 8 vCPUs (Intel Xeon).", "the phases, bands and saddle relaxed again in LDA, in our DFT code, with steps from PET-MAD (96 atoms): 508 s on 8 vCPUs (Intel Xeon).", "LDA single points in our DFT code, with a search for lower electronic states (96 atoms): 114 s on 8 vCPUs (Intel Xeon).", "HSE06 single points in our DFT code, with a search for lower electronic states (96 atoms): 44 s on one H100.", "r²SCAN+rVV10 single points in our DFT code, with a search for lower electronic states and Berry phases (96 atoms): 138 s on 8 vCPUs (AMD EPYC).", "r²SCAN single points in our DFT code, with a search for lower electronic states and Berry phases (96 atoms): 205 s on 8 vCPUs (AMD EPYC).", "PBEsol single points in our DFT code, with a search for lower electronic states and Berry phases (96 atoms): 167 s on 8 vCPUs (Intel Xeon).", "LDA single points in our DFT code, with a search for lower electronic states and Berry phases (96 atoms): 210 s on 8 vCPUs (Intel Xeon)."]}